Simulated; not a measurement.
{"formula": "LaRhAs", "space_group": "I4_1md", "property": "surface energy and work function", "of": {"face": "(0 0 1)", "terminations": ["La, with As at 1.21 Å beneath it as cut", "Rh, with As at 1.27 Å beneath it as cut"]}, "method": {"name": "r²SCAN on a slab", "program": "dft", "known_error": "In our r²SCAN tests, work functions were 0.2 eV too low on average and up to 0.7 (37 faces of 16 crystals), and five elements' mean surface energies within 21% of measurement; compounds' are untested."}, "notes": ["The surface stress is rough: in our test on one face of a metal, it went from 0.8 to 1.9 N/m with the mesh and the thickness.", "The cut breaks 22.7 La–Rh (3.23 Å), 11.3 La–As (3.29 Å) and 5.7 Rh–As (2.47 Å) bonds per nm², for the two new faces together.", "The slab's two sides differ, so its energy and stress are their means, and any pair of numbers is in the order of the terminations.", "The slab is bare and stoichiometric. A learned potential (PET-OMat) chose its cut and starting positions, from which r²SCAN relaxed it, with its middle held. A reconstruction may have been missed, and no other thickness was tried."], "values": {"mean_surface_energy_J_per_m2": 1.36, "work_function_eV": [2.44, 4.73], "mean_tensile_surface_stress_averaged_over_directions_N_per_m": 0.5, "outer_atoms_move_out_from_slab_middle_A": [{"La": -0.4}, {"Rh": -0.29}]}, "structure": {"cell": {"a": 4.201, "c": 14.978}, "sites": [["La", "4a", 0, 0, 0], ["Rh", "4a", 0, 0, 0.4156], ["As", "4a", 0, 0, 0.5806]], "relaxed_in": "r²SCAN", "starting_structure": "a measured one from the Crystallography Open Database", "slab": {"atoms": 24, "thickness_A": 15.0, "surface_cell": {"a": 4.2, "b": 8.4, "gamma": 90.0}}}, "ground_state": {"method": "r²SCAN", "program": "dft", "energy_above_hull_meV_per_atom": 0, "magnetic_order": "none"}, "notes_on_the_results": {"notes": ["Relaxing forms new Rh–Rh bonds of 2.67 Å, and doubles the face's cell."]}, "run_times": {"this_property": ["The learned potential PET-OMat, first guess at the structure, which DFT may not use (6 atoms): 7 s on 4 vCPUs (AMD EPYC).", "The learned potential PET-OMat, screening and relaxations of candidate slabs, 3 runs (at most 112 atoms): from 64 s (1 face) to 3.9 min (12 faces) on 16 vCPUs (AMD EPYC), summing to 6.2 min.", "r²SCAN relaxation in a fixed cell, 3 runs (cell with vacuum): from 48 s (24 atoms, 45 k-points, 4 steps) to 1.9 min (24 atoms, 45 k-points, 6 steps) on 16 vCPUs (AMD EPYC), summing to 4.3 min.", "r²SCAN single point, 4 runs: from 45 s to 2.4 min (both of those: 24 atoms, 91 k-points, cell with vacuum) on 16 vCPUs (AMD EPYC), summing to 5.5 min.", "r²SCAN single point, 2 runs (6 atoms): 1.8 min (1,547 k-points) and 2.0 min (1,680 k-points) on 4 vCPUs (AMD EPYC).", "Together these used 4.5 vCPU-hours.", "These runs were for 3 cuts of its faces together."]}}